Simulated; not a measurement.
{"formula": "Cs2AgHgCl6", "space_group": "I4/mmm", "property": "relaxed structure and formation energy", "method": {"name": "r²SCAN+rVV10", "program": "dft"}, "notes": ["A learned potential took the relaxation's first steps, and DFT finished it. No distortion of lower symmetry was looked for, except any that an order of spins or orbitals brings, so the crystal may be unstable against one.", "The values with spin–orbit coupling rest on a further run, with no atom moved and the spins started along c. All the others leave it out.", "The hull is built from a list of measured and predicted phases of these elements, in the same method. Most of those were relaxed by a learned potential and then loosely by DFT, which in a few left the potential's cell as it was.", "In our tests the cohesive energies of 22 transition metals missed by 0.4 eV per atom on average, and a compound carries its elements' errors in proportion.", "A label such as Cl1 counts that element's sites, in the structure's order.", "The formation energy is relative to bcc Cs, fcc Ag, solid Hg and Cl₂ molecules.", "Our list of phases has no other structure of this formula, so none was compared.", "Its gap is called direct or indirect in the zone of the magnetic cell, which is twice as large as the crystal's primitive cell and folds its bands.", "r²SCAN+rVV10 can choose the wrong magnetic order, or give one to a crystal that really has none."], "caution": "Some of these results are doubtful; see the notes after them.", "values": {"formation_energy_eV_per_atom": -1.448, "energy_above_hull_meV_per_atom": 9, "cohesive_energy_eV_per_atom": 2.78, "band_gap_eV": 0.18, "gap_is_direct": false, "least_direct_gap_eV": 0.33, "density_g_per_cm3": 4.51, "volume_Å3_per_atom": 29.0, "magnetic_order": "antiferromagnetic", "kind_of_order_is_decided_in_this_method": true, "net_moment_μB_per_formula_unit": 0.0, "formation_energy_with_spin_orbit_eV_per_atom": -1.447, "band_gap_with_spin_orbit_eV": 0.17, "dimensions_of_bonding": 3, "is_polar": false, "nearest_neighbours_Å": {"Hg–Cl": 2.41, "Ag–Cl": 2.46, "Cs–Cl": 3.72}, "neighbours": {"Cs": "12 Cl at 3.72 Å [CsCl₁₂ cuboctahedron]", "Ag": "6 Cl (4 at 2.46 and 2 at 2.85 Å) [AgCl₆ octahedron, uneven bonds]", "Hg": "6 Cl (2 at 2.41 and 4 at 2.79 Å, the nearest two 180° apart)", "Cl1": "1 Hg at 2.41 Å, 1 Ag at 2.85 Å (Hg–Cl–Ag 180°) and 4 Cs at 3.72 Å", "Cl2": "1 Ag at 2.46 Å, 1 Hg at 2.79 Å (Ag–Cl–Hg 180°) and 4 Cs at 3.72 Å"}, "lowest_mixture_of_other_formulas": [{"formula": "CsAgCl3", "space_group": "I4/mmm", "share_of_atoms": 0.5, "formation_energy_eV_per_atom": -1.413, "structure_is_from": "the Materials Project"}, {"formula": "CsHgCl3", "space_group": "P3_2", "share_of_atoms": 0.5, "formation_energy_eV_per_atom": -1.502, "structure_is_from": "the Materials Project"}], "energy_above_that_mixture_meV_per_atom": 9}, "structure": {"cell": {"a": 7.427, "c": 10.515}, "sites": [["Cs", "4d", 0, 0.5, 0.25], ["Ag", "2a", 0, 0, 0], ["Hg", "2b", 0, 0, 0.5], ["Cl", "4e", 0, 0, 0.2709], ["Cl", "8h", 0.2344, 0.2344, 0]], "relaxed_in": "r²SCAN+rVV10", "before_relaxation": {"source": "a calculated one, made by putting other elements into a structure from the Materials Project or the Crystallography Open Database and relaxing it with the learned potential PET-OMat", "space_group": "I4/mmm", "cell": {"a": 7.625, "c": 11.02}, "sites": [["Cs", "4d", 0, 0.5, 0.25], ["Ag", "2a", 0, 0, 0], ["Hg", "2b", 0, 0, 0.5], ["Cl", "4e", 0, 0, 0.2818], ["Cl", "8h", 0.228, 0.228, 0]]}}, "notes_on_the_results": {"notes": ["Through its 6 Cl, Ag shares corners with 6 Hg. Through its 6 Cl, Hg shares corners with 6 Ag. That count leaves out Cs.", "Spin–orbit coupling changes the gap by at most a third, and on average narrows the direct gaps by under a third of the least one, so the bands are taken not to be inverted by it.", "In r²SCAN+rVV10, a gap as narrow as this crystal's is often half the real one, or less."], "on_the_method": {"known_error": "On compounds with a large volume per atom in our tests, it missed measured formation enthalpies by 0.06 eV per atom and volumes by 1.7% on average. Its competing phases and elements may have used any of our builds. Put on one zero, their energies agreed within 0.13 meV per atom in nine of ten, but about one magnetic run in fifty ended in another state."}}, "run_times": {"relaxation_and_ground_state": ["r²SCAN+rVV10 single point, 7 runs: from 8 s (10 atoms, 75 k-points, light settings) to 34 s (20 atoms, 32 k-points, spin-polarised, light settings) on 4 vCPUs (Intel Xeon), summing to 2.1 min.", "r²SCAN+rVV10 single point, 5 runs (spin-polarised): from 11 s (20 atoms, 32 k-points, light settings) to 45 s (20 atoms, 256 k-points) on 16 vCPUs (Intel Xeon), summing to 1.9 min.", "r²SCAN+rVV10 relaxation, 2 runs (10 atoms, spin-polarised): 15 s (5×5×5 k-mesh, 4 steps) and 17 s (75 k-points, 7 steps) on 16 vCPUs (Intel Xeon).", "r²SCAN+rVV10 single point with band energies, 4 runs (20 atoms, spin-polarised): from 19 s (24 k-points, bands at 13 k-points) to 2.7 min (256 k-points, bands at 91 k-points) on 16 vCPUs (Intel Xeon), summing to 5.4 min.", "r²SCAN+rVV10+SOC single point with band energies, 2 runs (20 atoms, 24 k-points): 51 s (with a search for the band edges over many further k-points) and 56 s (bands at 13 k-points) on 16 vCPUs (Intel Xeon).", "Together these used 2.7 vCPU-hours."]}}